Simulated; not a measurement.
{"series": "Ions by the loss of Br from CCl₄₋ₙBrₙ, in the gas", "what_changes": "the number of Cl ligands that Br replaces, n", "about": "These values are gathered from the members' own records, and the series may have further members that aren't given here. A pair of members is compared in the methods that have both. The methods disagree on it if two put it in opposite orders, each by more than any stated margin, and it's otherwise too close to tell if one is within that margin. Signs are counted likewise. A percentage is null where the mean size is within the margin. Agreement between methods doesn't show that they're right.", "quantities": [{"quantity": "the threshold at 0 K of dissociative attachment, with the electron on what is lost, in eV", "methods_and_checks": ["A threshold is the least energy that an electron has to bring for the parts at rest, with no barrier or resonance calculated, and a negative one means that the step gives out energy. Single points in PySCF, in a triple-zeta basis with diffuse functions (quadruple zeta for CCSD(T)), on ωB97X-D3(BJ) structures, with a shared spin–orbit shift and, unless the value is vertical, zero-point energy. A member may never have been made. Each ion has the lowest form that any start reached. Other isomers weren't searched for, and may lie lower. Thresholds of attachment aren't checked against measurements."], "members": [{"member": "e⁻ + CCl3Br → CCl3 + Br⁻", "ωB97M-V": -1.04, "PBE0-D3(BJ)": -1.13, "r²SCAN-D4": -1.25, "B2GP-PLYP-D3(BJ)": -1.05, "CCSD(T)": -1.0}, {"member": "e⁻ + CCl2Br2 → CCl2Br + Br⁻", "ωB97M-V": -1.03, "PBE0-D3(BJ)": -1.12, "r²SCAN-D4": -1.24, "B2GP-PLYP-D3(BJ)": -1.03, "CCSD(T)": -1.0}, {"member": "e⁻ + CClBr3 → CClBr2 + Br⁻", "ωB97M-V": -1.02, "PBE0-D3(BJ)": -1.11, "r²SCAN-D4": -1.24, "B2GP-PLYP-D3(BJ)": -1.01, "CCSD(T)": -1.0}], "agreement": {"margin": 0.05, "all methods": {"on_each_member's_sign": {"agree": 3, "disagree": 0}, "on_each_pair's_order": {"agree": 0, "disagree": 0, "too_close_to_tell": 3}}, "PBE0-D3(BJ) against ωB97M-V": {"on_each_member's_sign": {"agree": 3, "disagree": 0}, "on_each_pair's_order": {"agree": 0, "disagree": 0, "too_close_to_tell": 3}, "mean_difference": -0.09, "mean_absolute_difference_as_percent_of_the_mean_size": 8.7, "mean_absolute_difference_in_changes_between_members_as_percent_of_their_mean_size": null}, "r²SCAN-D4 against ωB97M-V": {"on_each_member's_sign": {"agree": 3, "disagree": 0}, "on_each_pair's_order": {"agree": 0, "disagree": 0, "too_close_to_tell": 3}, "mean_difference": -0.213, "mean_absolute_difference_as_percent_of_the_mean_size": 20.7, "mean_absolute_difference_in_changes_between_members_as_percent_of_their_mean_size": null}, "B2GP-PLYP-D3(BJ) against ωB97M-V": {"on_each_member's_sign": {"agree": 3, "disagree": 0}, "on_each_pair's_order": {"agree": 0, "disagree": 0, "too_close_to_tell": 3}, "mean_difference": 0.0, "mean_absolute_difference_as_percent_of_the_mean_size": 0.6, "mean_absolute_difference_in_changes_between_members_as_percent_of_their_mean_size": null}, "CCSD(T) against ωB97M-V": {"on_each_member's_sign": {"agree": 3, "disagree": 0}, "on_each_pair's_order": {"agree": 0, "disagree": 0, "too_close_to_tell": 3}, "mean_difference": 0.03, "mean_absolute_difference_as_percent_of_the_mean_size": 2.9, "mean_absolute_difference_in_changes_between_members_as_percent_of_their_mean_size": null}}}, {"quantity": "the threshold at 0 K of dissociative ionisation, in eV", "methods_and_checks": ["A threshold is the least energy that an electron has to bring for the parts at rest, with no barrier or resonance calculated, and a negative one means that the step gives out energy. Single points in PySCF, in a triple-zeta basis with diffuse functions (quadruple zeta for CCSD(T)), on ωB97X-D3(BJ) structures, with a shared spin–orbit shift and, unless the value is vertical, zero-point energy. A member may never have been made. Each ion has the lowest form that any start reached. Other isomers weren't searched for, and may lie lower. The check that follows covers only the members that are marked as within it. On 16 measured thresholds of dissociative ionisation (of halomethanes, three hydrides and three carbonyls), ωB97M-V is off by a mean of 0.25 eV (2.1%), which passes the limit of 3% that was set beforehand, as do its trends."], "members": [{"member": "e⁻ + CCl2Br2 → CCl2Br⁺ + Br + 2 e⁻", "note": "It's within the check.", "ωB97M-V": 10.11, "PBE0-D3(BJ)": 10.13, "r²SCAN-D4": 10.04, "B2GP-PLYP-D3(BJ)": 10.12, "CCSD(T)": 10.24}, {"member": "e⁻ + CClBr3 → CClBr2⁺ + Br + 2 e⁻", "note": "It's within the check.", "ωB97M-V": 10.05, "PBE0-D3(BJ)": 10.05, "r²SCAN-D4": 9.96, "B2GP-PLYP-D3(BJ)": 10.05, "CCSD(T)": 10.16}], "agreement": {"margin": 0.05, "all methods": {"on_each_member's_sign": {"agree": 2, "disagree": 0}, "on_each_pair's_order": {"agree": 1, "disagree": 0}}, "PBE0-D3(BJ) against ωB97M-V": {"on_each_member's_sign": {"agree": 2, "disagree": 0}, "on_each_pair's_order": {"agree": 1, "disagree": 0}, "mean_difference": 0.01, "mean_absolute_difference_as_percent_of_the_mean_size": 0.1, "mean_absolute_difference_in_changes_between_members_as_percent_of_their_mean_size": 33.3}, "r²SCAN-D4 against ωB97M-V": {"on_each_member's_sign": {"agree": 2, "disagree": 0}, "on_each_pair's_order": {"agree": 1, "disagree": 0}, "mean_difference": -0.08, "mean_absolute_difference_as_percent_of_the_mean_size": 0.8, "mean_absolute_difference_in_changes_between_members_as_percent_of_their_mean_size": 33.3}, "B2GP-PLYP-D3(BJ) against ωB97M-V": {"on_each_member's_sign": {"agree": 2, "disagree": 0}, "on_each_pair's_order": {"agree": 1, "disagree": 0}, "mean_difference": 0.005, "mean_absolute_difference_as_percent_of_the_mean_size": 0.0, "mean_absolute_difference_in_changes_between_members_as_percent_of_their_mean_size": 16.7}, "CCSD(T) against ωB97M-V": {"on_each_member's_sign": {"agree": 2, "disagree": 0}, "on_each_pair's_order": {"agree": 1, "disagree": 0}, "mean_difference": 0.12, "mean_absolute_difference_as_percent_of_the_mean_size": 1.2, "mean_absolute_difference_in_changes_between_members_as_percent_of_their_mean_size": 33.3}}}, {"quantity": "the threshold at 0 K of dissociative attachment, with the electron on what remains, in eV", "methods_and_checks": ["A threshold is the least energy that an electron has to bring for the parts at rest, with no barrier or resonance calculated, and a negative one means that the step gives out energy. Single points in PySCF, in a triple-zeta basis with diffuse functions (quadruple zeta for CCSD(T)), on ωB97X-D3(BJ) structures, with a shared spin–orbit shift and, unless the value is vertical, zero-point energy. A member may never have been made. Each ion has the lowest form that any start reached. Other isomers weren't searched for, and may lie lower. Thresholds of attachment aren't checked against measurements."], "members": [{"member": "e⁻ + CCl2Br2 → CCl2Br⁻ + Br", "ωB97M-V": 0.1, "PBE0-D3(BJ)": 0.2, "r²SCAN-D4": 0.05, "B2GP-PLYP-D3(BJ)": 0.16, "CCSD(T)": 0.07}, {"member": "e⁻ + CClBr3 → CClBr2⁻ + Br", "ωB97M-V": 0.01, "PBE0-D3(BJ)": 0.1, "r²SCAN-D4": -0.06, "B2GP-PLYP-D3(BJ)": 0.07, "CCSD(T)": -0.03}], "agreement": {"margin": 0.05, "all methods": {"on_each_member's_sign": {"agree": 0, "disagree": 1, "too_close_to_tell": 1}, "on_each_pair's_order": {"agree": 1, "disagree": 0}}, "PBE0-D3(BJ) against ωB97M-V": {"on_each_member's_sign": {"agree": 1, "disagree": 0, "too_close_to_tell": 1}, "on_each_pair's_order": {"agree": 1, "disagree": 0}, "mean_difference": 0.095, "mean_absolute_difference_as_percent_of_the_mean_size": 172.7, "mean_absolute_difference_in_changes_between_members_as_percent_of_their_mean_size": 11.1}, "r²SCAN-D4 against ωB97M-V": {"on_each_member's_sign": {"agree": 0, "disagree": 0, "too_close_to_tell": 2}, "on_each_pair's_order": {"agree": 1, "disagree": 0}, "mean_difference": -0.06, "mean_absolute_difference_as_percent_of_the_mean_size": 109.1, "mean_absolute_difference_in_changes_between_members_as_percent_of_their_mean_size": 22.2}, "B2GP-PLYP-D3(BJ) against ωB97M-V": {"on_each_member's_sign": {"agree": 1, "disagree": 0, "too_close_to_tell": 1}, "on_each_pair's_order": {"agree": 1, "disagree": 0}, "mean_difference": 0.06, "mean_absolute_difference_as_percent_of_the_mean_size": 109.1, "mean_absolute_difference_in_changes_between_members_as_percent_of_their_mean_size": 0.0}, "CCSD(T) against ωB97M-V": {"on_each_member's_sign": {"agree": 1, "disagree": 0, "too_close_to_tell": 1}, "on_each_pair's_order": {"agree": 1, "disagree": 0}, "mean_difference": -0.035, "mean_absolute_difference_as_percent_of_the_mean_size": 63.6, "mean_absolute_difference_in_changes_between_members_as_percent_of_their_mean_size": 11.1}}}]}